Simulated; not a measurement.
{"formula": "Tm2CoIn8", "space_group": "P4/mmm", "property": "electron–phonon coupling and superconductivity", "method": {"name": "An attempt at harmonic phonons and their coupling to the electrons by linear response in r²SCAN, without spin–orbit coupling, and then at the isotropic Eliashberg equations, with an assumed μ* of 0.13, the conventional value (arXiv:cond-mat/9604124), which we take at the phonons' root mean square energy", "program": "our DFT code", "known_error": "In our tests on 39 superconductors it gave 0.3 to 5.5 times the measured transition temperature, and typically 1.3 times, on 20 its λ was typically 1.5 times the value inferred from experiment, and a few metals that hardly superconduct, or don't, got transitions of up to 12 K, but no crystal in those tests has 4f moments."}, "notes": ["Our DFT code relaxed the crystal again in r²SCAN, where its volume is the same. Linear response gave its harmonic phonons and their coupling to the electrons, on a mesh that stands for a supercell 12 Å wide. The electrons' smearing of 0.4 eV, with which the phonons were calculated, can hide a weak charge-density wave. For the sums over the Fermi surface, the phonons and their coupling were interpolated onto a much denser mesh.", "The 4f moments of Tm, which would break the pairs and could remove any transition, are left out.", "The remaining notes are on the crystal's structure and ground state.", "Tm is calculated as trivalent, with its 4f electrons held in the core, so their moment and levels are left out. Its PAW file is pslibrary's, regenerated with an added f projector that was set by agreement with VASP."], "caution": "Some of these results are doubtful; see the notes after them.", "values": {"electron_phonon_coupling_lambda": null, "superconducting_temperature_without_4f_moments_K": null}, "structure": {"cell": {"a": 4.536, "c": 12}, "sites": [["Tm", "2g", 0, 0, 0.3072], ["Co", "1a", 0, 0, 0], ["In", "2e", 0, 0.5, 0.5], ["In", "2h", 0.5, 0.5, 0.3067], ["In", "4i", 0, 0.5, 0.1197]], "relaxed_in": "r²SCAN", "starting_structure": "a calculated one from the Materials Project"}, "ground_state": {"method": "r²SCAN", "program": "our DFT code", "energy_above_hull_meV_per_atom": 0, "magnetic_order_without_4f_moments": "antiferromagnetic", "kind_of_order_is_decided_in_this_method": false}, "notes_on_the_results": {"notes": ["No value is given. The ground state has moments, which a run in PBEsol didn't keep, and this calculation is of the crystal without them.", "The run's numbers follow all the same. They may be far off.", "Coupling: λ = 0.31, with 0.40 states per eV per atom at r²SCAN's Fermi level. The density of states is averaged over much less than 0.1 eV, and a mean over that range differs from it. The phonons that couple have a logarithmic mean of 11.2 meV and a root mean square of 13.1 meV, so λ⟨ω²⟩ = 54 meV². That product goes inversely as the mass of the atoms that move, so it weighs light atoms most, and compares the strength of scattering only between crystals of like masses. The highest phonon is 25.1 meV.", "Phonons under 11.6 meV give half of λ. By wavevector, the 47% of the zone that couples most strongly gives half. The three lowest of the 33 branches give 14%. By the atoms that move, Tm gives 0.06, Co gives 0.02 and In gives 0.23.", "Transition: the isotropic Eliashberg equations give none down to 0.1 K with an assumed repulsion of μ* = 0.13, or even 0.10.", "The coupling makes the electrons 1 + λ = 1.31 times as heavy, and with that their heat capacity over the temperature is γ = 13.65 mJ/(mol K²) per formula unit. The bands alone give a plasma energy of E = 4.7 eV and a Fermi speed of v = 0.69 × 10⁶ m/s, in the mean over directions. With no isotropic transition, no gap, penetration depth or coherence length is given.", "With an eighth of the points on the mesh for the Fermi surface, λ comes out within 1%. The full mesh's density of states is within 3% of the converged one. The phonons' own mesh wasn't refined. The phonons were calculated directly at none of the wavevectors that would double the primitive cell, so an instability there could be missed.", "The remaining notes are on the crystal's structure and ground state.", "The magnetic order is undecided, since the lowest states are too close to rank with confidence. Only some starts reach its moments, and DFT often gives such a metal moments that the real one lacks, so this one's may not be real. In the real crystal, ordered 4f spins can induce such weak moments, and set their order."]}, "run_times": {"this_property": ["Our DFT code, r²SCAN single point, 2 runs (11 atoms): 6 s (36 k-points) and 16 s (384 k-points) on 4 vCPUs (AMD EPYC).", "Our DFT code, r²SCAN relaxation (11 atoms, 144 k-points, 2 steps): 7 s on 16 vCPUs (AMD EPYC).", "Our DFT code, r²SCAN DFPT electron–phonon coupling with its ground state, Boltzmann resistivity and Eliashberg equations (11 atoms, 243 k-points, 9-point q-mesh, 4,608-point fine k- and q-mesh): 25 min on 60 vCPUs (Intel Xeon).", "Together these used 25 vCPU-hours."]}}